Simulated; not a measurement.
{"formula": "Sn2Se3", "space_group": "P-3m1", "property": "phonon-limited electrical resistivity", "method": {"name": "Harmonic phonons and their coupling to the electrons by linear response in r²SCAN, without spin–orbit coupling, and then the Boltzmann equation, whose result our own script scales to the converged plasma energy", "program": "dft", "known_error": "In our tests it gave 0.35 to 1.6 times the measured resistivities of 37 compounds, and typically 0.85 times."}, "notes": ["The mesh of phonons stands for a supercell 17 Å wide. The electrons' smearing of 0.4 eV, with which the phonons were calculated, can hide a weak charge-density wave. For the sums over the Fermi surface, the phonons and their coupling were interpolated onto a much denser mesh.", "The resistivity that is given without an axis is the inverse of the conductivity's mean over directions, the mean free path is a mean too, and the plasma energy a root mean square.", "In our tests on 20 superconductors, λ in r²SCAN was typically 1.5 times the value inferred from experiment."], "caution": "Some of these results are doubtful; see the notes after them.", "structure": {"cell": {"a": 3.993, "c": 9.462}, "sites": [["Sn", "2d", "1/3", "2/3", 0.1905], ["Se", "1a", 0, 0, 0], ["Se", "2d", "1/3", "2/3", 0.653]], "relaxed_in": "r²SCAN+rVV10", "starting_structure": "a calculated one from the Alexandria database"}, "values": {"resistivity_300K_microohm_cm": 120, "resistivity_by_axis_300K_microohm_cm": {"a": 100, "c": 180}, "resistivity_rise_300K_percent_per_K": 0.34, "resistivity_77K_microohm_cm": 26, "resistivity_of_8nm_wire_along_best_of_three_axes_300K_microohm_cm": 140, "current_weighted_mean_free_path_300K_nm": 3.8, "drude_lifetime_300K_fs": 6.0, "electronic_thermal_conductivity_by_wiedemann_franz_300K_W_per_m_K": 6.0, "plasma_energy_eV": 2.6, "plasma_energy_by_axis_eV": {"a": 2.8, "c": 2.1}, "root_mean_square_fermi_speed_1e6_m_per_s": 0.47, "states_of_both_spins_at_fermi_level_per_eV_per_atom": 0.31, "electron_phonon_coupling_lambda": 0.74, "transport_electron_phonon_coupling": 0.73, "phonon_energy_below_which_half_of_the_transport_coupling_lies_meV": 8.5, "phonon_energy_below_which_half_of_the_resistivity_at_77K_lies_meV": 7.9}, "ground_state": {"method": "r²SCAN+rVV10", "program": "dft", "energy_above_hull_meV_per_atom": 24, "magnetic_order": "none"}, "notes_on_the_results": {"notes": ["A separate calculation in PBEsol, with spin–orbit coupling, gave 72 μΩ cm at 300 K, so either value may be well off.", "The values aren't for the structure given, but for the one to which it relaxes again in r²SCAN without dispersion forces, where its volume is 3.3% larger.", "In μΩ cm, the resistivity is 1207 times the transport coupling, λ_tr, over the square of the plasma energy in eV, times 0.99 for how fully 300 K excites the phonons, and times 0.93 for the rest: the current favours the states that scatter least, and the bands change within kT of the Fermi level. The rise with temperature and the value at 77 K are by Ziman's formula, which at 77 K lay 10 to 80% above the full Boltzmann equation in our tests.", "The wire is a square one along a, the best of three directions at right angles, whose walls scatter every electron diffusely. Wires in other directions may differ: in our two tests on cubic metals, they gave up to 7% more in NiAl, and about twice as much in ReO₃.", "The mean free path isn't scaled to the converged plasma energy, and its convergence with the mesh for the Fermi surface wasn't checked. With an eighth of the points on the mesh for the Fermi surface, the resistivity comes out within 1%, and the wire's differs by under 1%. The full mesh's density of states is within 3% of the converged one. There were 2 runs, in which the phonons' mesh, the k-points and the Fermi surface's mesh stood for supercells of the following widths. At 12, 36 and 95 Å, the softest phonons depended much on their interpolation, and λ was 0.73. The run at 17, 34 and 102 Å gave this result. At q = (0, 0, 0.5) and q = (0.5, 0, 0.5) in the reciprocal axes of the cell that is given, where a distortion would double the primitive cell, the phonons are merely interpolated, so an instability there could be missed.", "The remaining notes are on the crystal's structure and ground state.", "Another structure of this formula, one built by analogy with a form of Sn₂S₃, in space group Pnma, lies 19 meV per atom below the crystal."]}, "run_times": {"this_property": ["r²SCAN single point (5 atoms, 72 k-points): 4 s on 4 vCPUs (AMD EPYC).", "r²SCAN relaxation (5 atoms, 400 k-points, 6 steps): 27 s on 4 vCPUs (AMD EPYC).", "r²SCAN relaxation (5 atoms, 735 k-points, 4 steps): 9 s on 16 vCPUs (AMD EPYC).", "r²SCAN DFPT electron–phonon coupling with its ground state, Boltzmann resistivity and Eliashberg equations (5 atoms, 243 k-points, 9-point q-mesh, 4,608-point fine k- and q-mesh): 15 min on 16 vCPUs (AMD EPYC).", "r²SCAN DFPT electron–phonon coupling with its ground state, Boltzmann resistivity and Eliashberg equations (5 atoms, 288 k-points, 36-point q-mesh, 7,776-point fine k- and q-mesh): 9.9 min on 60 vCPUs (Intel Xeon).", "Together these used 14 vCPU-hours."]}}